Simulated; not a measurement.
{"formula": "Sc4SnGeC", "space_group": "Cmcm", "property": "optical response and colour of a metal", "method": {"name": "r²SCAN", "program": "dft", "known_error": "In our tests on 21 metals, its reflectance near 633 nm missed the measured one by 4 percentage points in the median, but by 19 to 28 in copper, TiN and AuAl₂, and in an earlier test by 38 in VN."}, "notes": ["The spectrum is that of independent particles, without local fields or spin–orbit coupling. The free electrons' damping isn't calculated, but taken as 0.1 eV. The transitions between bands are smeared by 0.1 eV, and their lifetimes, which would smooth peaks and dips, are left out.", "A reflectance is a flat surface's at normal incidence, and the colour is that of its mirror reflection in daylight. They and ε are means over polarisations. The film is free-standing and has that mean ε, and the sunlight is AM1.5G. The sphere is far smaller than the wavelength, and a value for a range is a mean over photon energy. The dip is the lowest clear local minimum from 390 to 750 nm, and its place is only rough."], "caution": "Some of these results are doubtful; see the notes after them.", "structure": {"cell": {"a": 6.208, "b": 14.576, "c": 6.214}, "sites": [["Sc", "4c", 0, 0.087, 0.25], ["Sc", "4c", 0, 0.4052, 0.25], ["Sc", "8d", 0.25, 0.25, 0], ["Sn", "4c", 0, 0.6054, 0.25], ["Ge", "4c", 0, 0.8876, 0.25], ["C", "4c", 0, 0.2477, 0.25]], "relaxed_in": "r²SCAN", "starting_structure": "a calculated one from the Alexandria database"}, "values": {"unscreened_plasma_energy_of_free_electrons_eV": null, "polarisation_of_plasmon_and_onset": "none, as they are those of the mean ε", "lowest_plasmon_eV": null, "interband_onset_eV": null, "reflectance_percent": {"450 nm": 42, "550 nm": 48, "633 nm": 50, "650 nm": 50}, "permittivity_at_633_nm": {"ε1": 6.9, "ε2": 20}, "dip_in_reflectance": {"wavelength_nm": 410, "reflectance_percent": 40}, "interband_ε2": {"0.5 eV": 21, "0.75 eV": 25, "1 eV": 18, "1.25 eV": 15, "1.5 eV": 17, "2 eV": 20, "3 eV": 12, "5 eV": 9.1}, "colour_CIELAB": {"L*": 75, "a*": 0, "b*": 6, "C*": 6}, "sunlight_absorbed_by_an_opaque_piece_percent": 53, "daylight_through_a_10_nm_film_percent": 26, "width_of_hyperbolic_range_eV": 0.0, "absorption_of_a_small_sphere_in_water_um2_per_um3": {"400 to 700 nm": 14, "700 to 1350 nm": 3.9}, "mean_interband_ε2_from_800_to_2500_nm": 19}, "ground_state": {"method": "r²SCAN", "program": "dft", "energy_above_hull_meV_per_atom": 40, "magnetic_order": "none"}, "notes_on_the_results": {"notes": ["In this method it is a semimetal, whose few free carriers depend on how the Fermi level is smeared. Their plasma energy comes out about 1.1 eV (1.0 along a, 1.3 along b and 1.0 along c), which is too rough to count as a value, and the plasmon gets none either.", "Up to 8 eV, the mean ε₂ of the transitions between bands has local peaks of 27 at 0.7 eV, 22 at 1.8 eV and 16 at 3.4 eV. It is already over 1 at 0.3 eV, the lowest energy that is looked at, so no onset is given.", "The absorption of a small sphere of it in water has no strong, clear peak between 0.5 and 5 eV, but rises to 52 μm² per μm³ by 5 eV. The sphere's plasmon needs ε₁ near −3.5 and a small ε₂.", "From 3.70 eV to 5.55 eV, ε₁ is negative for one polarisation and positive for another. But to count as hyperbolic it has to be larger in size than ε₂ in both, and no such range is 0.05 eV wide. Within that stretch it comes nearest at 4.16 eV, where ε is −2.8 + 9.7i along a, 2.7 + 9.0i along b and −2.6 + 9.6i along c."]}, "run_times": {"this_property": ["r²SCAN single point with independent-particle optics (14 atoms, 200 k-points, 100-point k-mesh for the optics, 198 bands, k·p interpolation between the k-points): 2.0 min on 4 vCPUs (AMD EPYC)."]}}